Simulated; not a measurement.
{"material": "TaV₂ on 3C-SiC(110)", "family": "contacts to silicon carbide", "design": {"semiconductor": "3C-SiC", "face": "(110)", "contact": "TaV2"}, "name": "TaV₂ on 3C-SiC(110)", "semiconductor": "3C-SiC", "semiconductor_face": "(110)", "contact": "TaV2", "contact_structure": "relaxed from COD 1527465", "contact_space_group": "Fd-3m", "spin": "none, so any magnetic order is left out", "terminating_element": null, "segregated_element": null, "method": "Periodic cells of alternating semiconductor and contact, each with two interfaces and its own orientation of the contact, which takes the strain. The learned potential PET-MAD chose each cell's endings and arrangement. Our DFT code then relaxed all but the semiconductor's middle in r²SCAN (PAW, 480 eV). A barrier joins r²SCAN's Fermi level to the bulk's HSE06 band edges through the electrostatic potential in that middle, with spin–orbit coupling in the valence edge. It and the interface energy are means of the cell's two interfaces. The interface energy is against the bulk semiconductor and the strained contact, whose strain energy is the learned potential's, at the chemical potentials given, which are in the middle of any range that is left free, and against the pure element for any added atoms. That with no reservoir has each cell at the potentials that favour it least, of those that the two crystals allow. A relaxation has settled once its forces are under 0.12 eV/Å and the next step promises under 0.03 eV, or once they are under 0.35 eV/Å and two steps have gained under 0.03 eV.", "check_against_measurements": {"summary": "This method failed its comparison with measurements on such contacts. Against 8 published barriers of cleanly laid or reacted contacts on bare 6H-SiC, it was 0.39 eV off (root mean square), and 0.18 eV too high on average. Seven more, on oxygen-covered 3C-SiC, were 0.71 eV too low. Over all 15, the difference between two contacts was 0.51 eV off, which is worse than the 0.41 eV of predicting none, and had the right sign in only 12 of 23 pairs that differ by 0.2 eV or more. Most compounds, and interface energies, are unchecked. The calculated gaps are 0.11 to 0.14 eV under the measured ones in Hara's thesis (Kyoto University). So these values are this method's, and aren't known to be a real contact's.", "properties": {}}, "notes": ["with one cell, the barrier is that of the arrangement found, and another search could give a different one", "every interface is clean and at 0 K; the search lets the outer 3 to 4 Å of each crystal mix, which for a reactive metal can take up most or all of the contact, as that may be only 11 Å thick", "the search is short and can miss the lowest arrangement, and the barriers have no image lowering or band bending", "the k-mesh is shifted to leave out the zone's centre, so states at a band's very edge aren't sampled; a negative barrier means that the Fermi level lies in the band, and its size is rough", "VASP supplied the band edges' small steps from the k-mesh to the true extrema, and the spin–orbit shift"], "caution": "Some of these results are doubtful; see the notes after them.", "electron_barrier_eV": -0.09, "hole_barrier_eV": 2.31, "hse06_band_gap_eV": 2.22, "interface_energy_J_per_m2": 1.09, "interface_energy_with_no_reservoir_J_per_m2": 1.13, "values_are": "means over the cells", "cells_without_a_result": 0, "barrier_standard_error_eV": 0.27, "barrier_standard_error_is": "from the 0.27 eV by which such a contact's cells usually scatter", "chemical_potentials_against_the_elements_eV": {"Si": -0.36, "C": -0.36, "Ta": -0.18, "V": -0.09}, "cells": [{"contact_face": "(110)", "contact_strains_percent": [6.2, 6.2], "area_angstrom2": 40.2, "formula": "C36Si36Ta10V22", "electron_barrier_eV": -0.09, "hole_barrier_eV": 2.31, "interface_energy_J_per_m2": 1.09, "k_mesh": [6, 4, 1], "largest_force_eV_per_angstrom": 0.109, "relaxation_settled": true, "thickest_mixed_layer_angstrom": 0.0, "contact_atoms": 32, "contact_atoms_over_3.6_angstrom_from_the_semiconductors": 16, "structure_from_the_learned_potential": {"lattice_angstrom": [[3.079, 4.354, 0.0], [-6.157, 4.354, 0.0], [-1.549, 2.169, 30.611]], "species": ["V", "V", "Ta", "Ta", "V", "V", "V", "V", "Si", "C", "C", "Si", "Si", "C", "C", "C", "Si", "Si", "C", "Si", "Si", "C", "Si", "C", "Si", "C", "Si", "C", "Si", "C", "Si", "C", "Si", "C", "Si", "C", "Si", "C", "Si", "C", "Si", "C", "Si", "C", "Si", "C", "Si", "C", "Si", "C", "Si", "C", "Si", "C", "Si", "C", "Si", "C", "Si", "C", "Si", "C", "Si", "C", "Si", "C", "Si", "C", "Si", "C", "Si", "Si", "C", "C", "C", "Si", "Si", "C", "C", "Si", "V", "V", "V", "V", "Ta", "Ta", "V", "V", "Ta", "Ta", "V", "V", "V", "V", "Ta", "Ta", "V", "V", "V", "V", "Ta", "Ta", "V", "V"], "cartesian_positions_angstrom": [[-5.344, 4.473, -11.735], [-0.78, 4.377, -11.72], [-3.09, 2.615, -10.67], [-3.044, 6.303, -10.638], [-0.003, 2.247, -10.476], [1.565, 4.425, -10.299], [-4.744, 4.423, -9.506], [-1.437, 4.396, -9.454], [-1.562, 2.019, -8.508], [-3.091, 7.678, -8.504], [-0.004, 3.29, -8.492], [1.544, 2.26, -8.458], [-1.524, 6.543, -8.432], [-3.052, 3.282, -8.437], [-4.618, 5.431, -6.956], [-1.533, 5.415, -6.926], [0.011, 4.333, -6.923], [-0.013, 0.008, -6.927], [1.532, 5.421, -6.894], [-3.077, 4.357, -6.922], [-1.534, 6.531, -5.377], [-3.08, 3.268, -5.397], [-4.617, 6.526, -5.385], [-3.074, 7.612, -5.405], [-1.544, 2.179, -5.372], [-0.002, 3.253, -5.395], [-3.079, 4.354, -3.848], [-1.539, 5.442, -3.848], [-6.157, 4.354, -3.848], [-4.618, 5.442, -3.848], [0.0, 4.354, -3.848], [-1.539, 1.088, -3.848], [-1.539, 6.531, -2.309], [-3.079, 3.265, -2.309], [-4.618, 6.531, -2.309], [-3.079, 7.619, -2.309], [-1.539, 2.177, -2.309], [0.0, 3.265, -2.309], [-3.079, 4.354, -0.77], [-1.539, 5.442, -0.77], [-6.157, 4.354, -0.77], [-4.618, 5.442, -0.77], [0.0, 4.354, -0.77], [-1.539, 1.088, -0.77], [-1.539, 6.531, 0.77], [-3.079, 3.265, 0.77], [-4.618, 6.531, 0.77], [-3.079, 7.619, 0.77], [-1.539, 2.177, 0.77], [0.0, 3.265, 0.77], [-3.079, 4.354, 2.309], [-1.539, 5.442, 2.309], [-6.157, 4.354, 2.309], [-4.618, 5.442, 2.309], [0.0, 4.354, 2.309], [-1.539, 1.088, 2.309], [-1.539, 6.531, 3.848], [-3.079, 3.265, 3.848], [-4.618, 6.531, 3.848], [-3.079, 7.619, 3.848], [-1.539, 2.177, 3.848], [0.0, 3.265, 3.848], [-3.082, 4.354, 5.372], [-1.542, 5.429, 5.395], [-6.152, 4.354, 5.376], [-4.619, 5.443, 5.396], [-0.0, 4.349, 5.385], [-1.535, 1.08, 5.404], [1.541, 2.178, 6.923], [-3.086, 3.24, 6.894], [-1.552, 2.182, 6.928], [-1.53, 6.507, 6.924], [-3.072, 7.59, 6.922], [-0.001, 3.252, 6.954], [-4.593, 5.456, 8.439], [0.014, 0.006, 8.43], [0.003, 4.432, 8.456], [-1.545, 5.463, 8.494], [-1.552, 1.141, 8.506], [-3.103, 4.193, 8.506], [-2.978, 6.568, 9.46], [-0.125, 2.242, 9.512], [-3.057, 2.246, 10.305], [-1.548, 4.417, 10.477], [1.57, 4.124, 10.635], [-4.634, 4.784, 10.672], [-2.322, 6.546, 11.727], [-0.736, 2.291, 11.741], [-3.04, 3.836, 12.92], [-0.012, 5.006, 12.909], [0.008, 0.062, 12.994], [1.554, 2.247, 12.91], [-0.757, 2.257, 14.108], [-2.299, 6.582, 14.112], [1.551, 3.87, 15.305], [-4.604, 4.969, 15.306], [-1.526, 4.419, 15.306], [-3.062, 2.242, 15.308], [-2.294, 6.58, 16.509], [-0.763, 2.258, 16.51], [-3.043, 3.836, 17.693], [-0.015, 5.006, 17.704], [0.004, 0.062, 17.62], [1.552, 2.246, 17.704]]}, "structure_relaxed_in_r2scan": {"lattice_angstrom": [[3.079, 4.354, 0.0], [-6.157, 4.354, 0.0], [-1.552, 2.164, 30.565]], "species": ["V", "V", "Ta", "Ta", "V", "V", "V", "V", "Si", "C", "C", "Si", "Si", "C", "C", "C", "Si", "Si", "C", "Si", "Si", "C", "Si", "C", "Si", "C", "Si", "C", "Si", "C", "Si", "C", "Si", "C", "Si", "C", "Si", "C", "Si", "C", "Si", "C", "Si", "C", "Si", "C", "Si", "C", "Si", "C", "Si", "C", "Si", "C", "Si", "C", "Si", "C", "Si", "C", "Si", "C", "Si", "C", "Si", "C", "Si", "C", "Si", "C", "Si", "Si", "C", "C", "C", "Si", "Si", "C", "C", "Si", "V", "V", "V", "V", "Ta", "Ta", "V", "V", "Ta", "Ta", "V", "V", "V", "V", "Ta", "Ta", "V", "V", "V", "V", "Ta", "Ta", "V", "V"], "cartesian_positions_angstrom": [[-5.366, 4.472, -11.717], [-0.758, 4.387, -11.715], [-3.073, 2.649, -10.685], [-3.063, 6.306, -10.608], [-0.001, 2.26, -10.462], [1.576, 4.428, -10.318], [-4.76, 4.425, -9.512], [-1.422, 4.382, -9.464], [-1.564, 1.992, -8.534], [-3.092, 7.678, -8.505], [0.008, 3.302, -8.496], [1.544, 2.259, -8.467], [-1.525, 6.535, -8.445], [-3.06, 3.278, -8.432], [-4.619, 5.44, -6.941], [-1.535, 5.425, -6.911], [0.009, 4.337, -6.94], [-0.01, 0.008, -6.941], [1.534, 5.425, -6.896], [-3.078, 4.355, -6.93], [-1.536, 6.536, -5.384], [-3.081, 3.269, -5.383], [-4.62, 6.532, -5.393], [-3.076, 7.618, -5.396], [-1.543, 2.18, -5.386], [-0.003, 3.261, -5.388], [-3.079, 4.354, -3.848], [-1.539, 5.442, -3.848], [-6.157, 4.354, -3.848], [-4.618, 5.442, -3.848], [0.0, 4.354, -3.848], [-1.539, 1.088, -3.848], [-1.539, 6.531, -2.309], [-3.079, 3.265, -2.309], [-4.618, 6.531, -2.309], [-3.079, 7.619, -2.309], [-1.539, 2.177, -2.309], [0.0, 3.265, -2.309], [-3.079, 4.354, -0.77], [-1.539, 5.442, -0.77], [-6.157, 4.354, -0.77], [-4.618, 5.442, -0.77], [0.0, 4.354, -0.77], [-1.539, 1.088, -0.77], [-1.539, 6.531, 0.77], [-3.079, 3.265, 0.77], [-4.618, 6.531, 0.77], [-3.079, 7.619, 0.77], [-1.539, 2.177, 0.77], [0.0, 3.265, 0.77], [-3.079, 4.354, 2.309], [-1.539, 5.442, 2.309], [-6.157, 4.354, 2.309], [-4.618, 5.442, 2.309], [0.0, 4.354, 2.309], [-1.539, 1.088, 2.309], [-1.539, 6.531, 3.848], [-3.079, 3.265, 3.848], [-4.618, 6.531, 3.848], [-3.079, 7.619, 3.848], [-1.539, 2.177, 3.848], [0.0, 3.265, 3.848], [-3.083, 4.355, 5.387], [-1.543, 5.437, 5.389], [-6.155, 4.358, 5.386], [-4.621, 5.445, 5.384], [-0.003, 4.354, 5.395], [-1.538, 1.087, 5.397], [1.538, 2.176, 6.932], [-3.087, 3.246, 6.898], [-1.552, 2.183, 6.943], [-1.533, 6.512, 6.942], [-3.076, 7.6, 6.914], [-0.004, 3.261, 6.942], [-4.603, 5.452, 8.436], [0.011, 0.001, 8.449], [0.002, 4.432, 8.471], [-1.534, 5.476, 8.499], [-1.555, 1.143, 8.508], [-3.107, 4.167, 8.538], [-2.964, 6.556, 9.467], [-0.147, 2.244, 9.517], [-3.048, 2.247, 10.323], [-1.545, 4.432, 10.467], [1.55, 4.123, 10.614], [-4.618, 4.824, 10.691], [-2.304, 6.557, 11.722], [-0.758, 2.288, 11.723], [-3.037, 3.855, 12.897], [0.004, 5.012, 12.896], [0.017, 0.072, 12.978], [1.548, 2.234, 12.889], [-0.747, 2.255, 14.11], [-2.291, 6.602, 14.102], [1.546, 3.871, 15.288], [-4.593, 4.976, 15.288], [-1.518, 4.432, 15.288], [-3.061, 2.25, 15.287], [-2.295, 6.602, 16.473], [-0.747, 2.253, 16.464], [-3.04, 3.851, 17.675], [-0.0, 5.008, 17.677], [0.012, 0.069, 17.596], [1.544, 2.23, 17.689]]}}], "notes_on_the_results": {"notes": ["at electron barriers under 0.02 eV the Fermi level is inside r²SCAN's own conduction band, whose electrons may hold the barrier up"]}, "run_times": ["structure search with the learned potential PET-MAD (104 atoms): 721 s on 16 vCPUs (AMD EPYC).", "r²SCAN relaxation in our DFT code (104 atoms): 51 s on 16 vCPUs (AMD EPYC).", "r²SCAN single point in our DFT code (104 atoms): 334 s on 16 vCPUs (AMD EPYC)."]}